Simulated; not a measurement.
{"formula": "C6H22N4O16P4Zn4", "space_group": "P-1", "property": "orbital make-up of the electronic states", "method": {"name": "r²SCAN+rVV10, with Löwdin's projections of the states", "program": "our DFT code", "known_error": "In our tests on 61 crystals, our DFT code and VASP agreed within 0.05 eV on a centre and 1 point on a share nine times in ten, but another choice of orbitals often changes a share by 10 to 60% of itself, and typically moves a centre by 0.1 eV, or by 0.3 for an early metal's d and 0.7 for a metal's p."}, "notes": ["Our DFT code projects the states on free atoms' orbitals, made orthogonal by Löwdin's method, and our own script averages over energy, so counts and shares are approximate.", "A shell's centre is the mean energy of the middle 80% of its filled states, over all its element's atoms, and its marks are the means around their 10% and 90% points. Its count includes its share of the bonds, so a formally empty shell has one too.", "In our tests against measurement (in arXiv:1505.05245 and arXiv:2007.11150), r²SCAN put the d states of Zn and Cd 1.6 to 3.2 eV too high.", "Energies are from the valence-band top, and states are counted down to −12 eV, or −17 for Zn 3d. A shell may have gaps between its marks, so its centre is a mean and needn't be a level. Weight in a distant band can pull a mark far out, and the centre too.", "The shares of the highest filled and the lowest empty state are means over any states that are degenerate with them. Those within 0.3 eV can differ, since a flatter band nearby can outweigh that state.", "The remaining notes are on the crystal's structure and ground state.", "The gap in r²SCAN+rVV10 is typically 20 to 30% too narrow, by our tests."], "caution": "Some of these results are doubtful; see the notes after them.", "structure": {"cell": {"a": 8.19, "b": 8.155, "c": 8.943, "alpha": 111.03, "beta": 109.14, "gamma": 104.06}, "sites": [["N", "2i", 0.0409, 0.396, 0.2976], ["N", "2i", 0.2917, 0.78, 0.0882], ["H", "2i", 0.0152, 0.8953, 0.7987], ["H", "2i", 0.0412, 0.203, 0.0682], ["H", "2i", -0.0138, 0.5044, 0.7429], ["H", "2i", 0.0578, 0.3366, 0.5077], ["H", "2i", 0.1721, 0.6915, 0.6299], ["H", "2i", 0.1866, 0.4462, 0.3583], ["H", "2i", 0.1894, 0.7451, 0.1285], ["H", "2i", 0.3057, 0.6571, 0.0165], ["H", "2i", 0.2955, 0.0298, 0.0693], ["H", "2i", 0.3319, 0.8667, 0.9039], ["H", "2i", 0.4175, 0.8745, 0.2079], ["Zn", "2i", 0.208, 0.9726, 0.4663], ["Zn", "2i", 0.4815, 0.4661, 0.2203], ["C", "2i", 0.0212, 0.6021, 0.5634], ["C", "2i", 0.0405, 0.8024, 0.8573], ["C", "2i", 0.249, 0.8781, 0.9781], ["P", "2i", 0.1818, 0.2766, 0.8155], ["P", "2i", 0.4861, 0.7629, 0.5434], ["O", "2i", 0.022, 0.7271, 0.2421], ["O", "2i", 0.1678, 0.0948, 0.6714], ["O", "2i", 0.2554, 0.2797, 0.998], ["O", "2i", 0.3077, 0.4648, 0.8328], ["O", "2i", 0.2965, 0.143, 0.3758], ["O", "2i", 0.3938, 0.6512, 0.3355], ["O", "2i", 0.4121, 0.9204, 0.6001], ["O", "2i", 0.4232, 0.6239, 0.6123]], "relaxed_in": "r²SCAN+rVV10", "starting_structure": "a measured one from the Crystallography Open Database"}, "values": {"filled_shells": {"N 2p": {"electrons_per_atom": 3.8, "centre_eV": -7.25, "lower_mark_eV": -10.0, "upper_mark_eV": -3.6}, "H 1s": {"electrons_per_atom": 0.6, "centre_eV": -6.02, "lower_mark_eV": -10.1, "upper_mark_eV": -3.3}, "Zn 3d": {"electrons_per_atom": 9.9, "centre_eV": -3.86, "lower_mark_eV": -5.5, "upper_mark_eV": -1.7}, "C 2p": {"electrons_per_atom": 2.9, "centre_eV": -5.26, "lower_mark_eV": -8.9, "upper_mark_eV": -3.0}, "P 3p": {"electrons_per_atom": 1.1, "centre_eV": -4.88, "lower_mark_eV": -6.2, "upper_mark_eV": -2.3}, "O 2p": {"electrons_per_atom": 5.1, "centre_eV": -2.67, "lower_mark_eV": -6.4, "upper_mark_eV": -0.3}}, "shares_within_0.3_eV_of_the_valence_band_top_percent": {"O 2p": 89, "Zn 3d": 8, "the rest": 1}, "shares_within_0.3_eV_of_the_conduction_band_bottom_percent": {"H 1s": 15, "O 2p": 5, "C 2p": 4, "N 2p": 1, "the rest": 74}, "shares_of_the_highest_filled_state_percent": {"O 2p": 88, "Zn 3d": 10, "the rest": 1}, "shares_of_the_lowest_empty_state_percent": {"H 1s": 15, "C 2p": 5, "O 2p": 4, "N 2p": 1, "the rest": 76}}, "ground_state": {"method": "r²SCAN+rVV10", "program": "our DFT code", "energy_above_hull_meV_per_atom": 71, "magnetic_order": "none"}, "notes_on_the_results": {"notes": ["What a shell has below the lowest energy that is counted, as in the 2s bands of N, O and F, is left out, so its count can be short. That limit may run through a band here, so the marks and centres of N 2p and H 1s may depend on it.", "The rest of the states lies in shells that aren't named, such as most elements' outer s, or in no orbital, as between the atoms. At the conduction-band bottom it is so large that the named shells are a poor description. Most metals' empty p shells aren't projected on, so their neighbours' counts and shares take in part of that weight."]}, "run_times": {"this_property": ["Our DFT code, r²SCAN+rVV10 single point with density of states (56 atoms, 4×4×4 k-mesh, 8×8×8 k-mesh for the density of states): 3.1 min on 16 vCPUs (AMD EPYC)."]}}